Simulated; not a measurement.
{"formula": "Zn4P6ON12", "space_group": "I-43m", "property": "point defect", "of": {"defect": "C on O's site"}, "method": {"name": "HSE06 supercell at one k-point, with the atoms held where r²SCAN left them after a search in PBEsol, and corrected for its size", "program": "VASP 6.6.1, with our DFT code for the band gap and the permittivities, and pydefect 0.10.1 for the correction", "known_error": "Only two deep acceptors' levels were checked, which were 0.06 and 0.13 eV deeper than measured; it binds localised holes less deeply than our study in r²SCAN, by up to 2 eV in the widest gaps."}, "notes": ["Each charge's spin was chosen at a k-point that splits degenerate levels, and in PBEsol unless another came close there, so a higher one may be the true one. Only the nearest neighbours are listed, so longer bonds may be left out.", "The remaining notes are on the crystal's structure and ground state.", "The gap in r²SCAN is typically 20 to 30% too narrow, by our tests."], "caution": "Some of these results are doubtful; see the notes after them.", "values": {"host_band_gap_eV": 4.64, "stable_charges": [1, 0, -1, -2], "transition_levels": [{"charges": "+1/0", "above_valence_band_eV": 0.68, "below_conduction_band_eV": 3.96}, {"charges": "0/-1", "above_valence_band_eV": 1.63, "below_conduction_band_eV": 3.01}, {"charges": "-1/-2", "above_valence_band_eV": 2.74, "below_conduction_band_eV": 1.9}]}, "structure": {"cell": {"a": 8.023}, "sites": [["Zn", "8c", 0.1483, 0.1483, 0.1483], ["P", "12d", 0.25, 0.5, 0], ["O", "2a", 0, 0, 0], ["N", "24g", 0.1374, 0.1374, 0.4015]], "relaxed_in": "r²SCAN", "starting_structure": "a calculated one from the Materials Project"}, "ground_state": {"method": "r²SCAN", "program": "our DFT code", "energy_above_hull_meV_per_atom": 0, "magnetic_order": "none"}, "notes_on_the_results": {"notes": ["Charges from +2 to −2 were calculated, in a supercell of 92 atoms whose images lie 11.3 Å apart. There, at one mean-value k-point, away from Γ, VASP relaxed 16 defect structures with PBEsol, and then, with r²SCAN, the best at each charge that the defect held. A relaxation stops, often at its first step in the second functional, once it is predicted to gain under 4 meV more in the first or 8 meV in the second, and that gain is counted. One that runs out of steps may have up to 50 meV left. The size correction (after Kumagai and Oba) uses a static permittivity of 8.6.", "VASP then ran HSE06 on five of the defect's structures and on the perfect cell, with the atoms held. Those are the states that were stable in r²SCAN or might become so, and the hybrid hasn't tested any other charge. The valence-band top is the perfect cell's highest level, moved by r²SCAN's step from its k-point to the true top, and the gap of 4.6 eV is HSE06's by our DFT code.", "As the Fermi level rises through the gap, the defect's charge goes from +1 to 0, then −1, then −2. (+1/0) lies 0.68 eV above the valence-band top and 3.96 eV below the conduction-band bottom. (0/−1) lies 1.63 eV above the valence-band top and 3.01 eV below the conduction-band bottom. (−1/−2) lies 2.74 eV above the valence-band top and 1.90 eV below the conduction-band bottom.", "Counting from the valence-band top, the study from r²SCAN's energies, in the same gap, has (+1/0) at 0.73 eV; (0/−1) unsettled at 1.63 eV; (−1/−2) at 2.86 eV. That study's energy at a charge of −1 isn't plain r²SCAN's, whose self-interaction tends to spread a carrier. The trapped hole's energy is taken from its orbital, as calculated in the same structure without that carrier.", "At a charge of −2, it has 4 Zn at 1.92 Å, where O had 4 Zn at 2.06 Å. At a charge of −1, with one unpaired electron and 50% of the atoms' spin on one C, it has 4 Zn at 1.96 to 2.04 Å, where O had 4 Zn at 2.06 Å. At a charge of 0, with two unpaired electrons and 55% of the atoms' spin on one C, it has 4 Zn at 2.01 to 2.18 Å, where O had 4 Zn at 2.06 Å. At a charge of +1, with three unpaired electrons and 61% of the atoms' spin on one C, it has 4 Zn at 2.22 to 2.27 Å, where O had 4 Zn at 2.06 Å.", "With self-interaction taken out, the study in r²SCAN traps a hole 2.86 eV from the valence-band top, at a charge of −1. Methods can differ by half an eV or more on such a carrier, even on one structure.", "At a charge of +2 and 0 at least one starting structure didn't settle, or rearranged the whole cell, and is left out.", "HSE06 often makes so wide a gap too narrow, by a few tenths of an eV or, in the widest, by over 2 eV, so levels may lie further from one edge or both than is given, and one just inside the true gap may be missed."]}, "run_times": {"this_property": ["Our DFT code, r²SCAN single point (23 atoms, 32 k-points): 6 s on 4 vCPUs (Intel Xeon 6975P-C).", "Our DFT code, HSE06 single point with band energies (23 atoms, 3×3×3 k-mesh, bands at 4 k-points): 37 s on 16 vCPUs (AMD EPYC).", "Our DFT code, r²SCAN single point with band energies (23 atoms, 5×5×5 k-mesh, bands at 4 k-points): 12 s on 4 vCPUs (Intel Xeon 6975P-C).", "Our DFT code, r²SCAN DFPT Γ-point phonons, permittivity and Born charges with their ground state (23 atoms, 32 k-points, further k-points of its own for the field's response): 49 s on 16 vCPUs (AMD EPYC).", "pydefect, finite-size charge corrections, 24 runs: 2 to 3 s each on 4 vCPUs, summing to 49 s.", "Its runs, timed or not, include those on the perfect crystal, and the semilocal search for the defect's structures."]}}